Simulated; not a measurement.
{"formula": "Ni5Ge", "space_group": "C2/m", "property": "orbital make-up of the electronic states", "method": {"name": "r²SCAN, with Löwdin's projections of the states", "program": "our DFT code", "known_error": "In our tests on 61 crystals, our DFT code and VASP agreed within 0.05 eV on a centre and 1 point on a share nine times in ten, but another choice of orbitals often changes a share by 10 to 60% of itself, and typically moves a centre by 0.1 eV, or by 0.3 for an early metal's d and 0.7 for a metal's p."}, "notes": ["Our DFT code projects the states on free atoms' orbitals, made orthogonal by Löwdin's method, and our own script averages over energy, so counts and shares are approximate.", "A shell's centre is the mean energy of the middle 80% of its filled states, over all its element's atoms, and its marks are the means around their 10% and 90% points. Its count includes its share of the bonds, so a formally empty shell has one too.", "Energies are from the Fermi level, and states are counted down to −12 eV, or −17 for Ge 4s and Ge 4p. A shell may have gaps between its marks, so its centre is a mean and needn't be a level. Weight in a distant band can pull a mark far out, and the centre too.", "Densities of states are of both spins, and are converged to about 5%, except beside narrow peaks and in dips. Those at the Fermi level are averaged over about 0.1 eV, so beside a steep edge they take in its tail.", "The rest of the states lies in shells that aren't named, such as most elements' outer s, or in no orbital, as between the atoms. Most metals' empty p shells aren't projected on, so their neighbours' counts and shares take in part of that weight.", "The remaining notes are on the crystal's structure and ground state.", "r²SCAN can give a metal moments that are too large, or that the real one lacks, and can choose the wrong order."], "values": {"filled_shells": {"Ni 3d": {"electrons_per_atom": 8.9, "centre_eV": -2.11, "lower_mark_eV": -4.1, "upper_mark_eV": -0.6}, "Ge 4s": {"electrons_per_atom": 1.5, "centre_eV": -10.1, "lower_mark_eV": -11.7, "upper_mark_eV": -4.3}, "Ge 4p": {"electrons_per_atom": 3.2, "centre_eV": -5.02, "lower_mark_eV": -7.2, "upper_mark_eV": -2.0}}, "states_at_the_fermi_level_per_eV_per_atom": 0.9, "mean_states_per_eV_per_atom_in_ranges_from_the_fermi_level": {"−1.5 to 0 eV": 1.87, "−0.3 to 0 eV": 0.97, "0 to 0.3 eV": 0.89, "0 to 1.5 eV": 0.52}, "shares_at_the_fermi_level_percent": {"Ni 3d": 89, "Ge 4p": 4, "Ge 4s": 1, "the rest": 6}, "states_at_the_fermi_level_per_eV_per_atom_of_its_element": {"Ni 3d": 0.97, "Ge 4s": 0.072, "Ge 4p": 0.2}}, "structure": {"cell": {"a": 7.762, "b": 3.553, "c": 4.955, "beta": 107.41}, "sites": [["Ni", "2a", 0, 0, 0], ["Ni", "4i", 0.3324, 0, 0.6681], ["Ni", "4i", 0.3344, 0, 0.1627], ["Ge", "2c", 0, 0, 0.5]], "relaxed_in": "r²SCAN", "starting_structure": "a calculated one from the Alexandria database"}, "ground_state": {"method": "r²SCAN", "program": "our DFT code", "energy_above_hull_meV_per_atom": 42, "magnetic_order": "ferromagnetic"}, "notes_on_the_results": {"notes": ["Within 1.5 eV of the Fermi level the density of states, per eV and atom and averaged over about 0.1 eV, is highest (2.52) at −1.10 eV. Within 1.5 eV of the Fermi level it is lowest (0.32) at the upper end of that range."]}, "run_times": {"this_property": ["Our DFT code, r²SCAN single point with density of states (6 atoms, 968 k-points, 5,600-point k-mesh for the density of states, spin-polarised): 2.1 min on 16 vCPUs (Intel Xeon)."]}}